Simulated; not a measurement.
{"formula": "Ge2SeS", "space_group": "R3m", "property": "surface energy and band edges", "of": {"face": "(0 0 0 1)", "terminations": ["Ge, with Se at 1.45 Å beneath it as cut", "S, with Ge at 1.30 Å beneath it as cut"]}, "method": {"name": "r²SCAN+rVV10 on a slab", "program": "dft"}, "notes": ["The cut breaks no bond between nearest neighbours.", "The slab's two sides differ, so its energy and stress are their means, and any pair of numbers is in the order of the terminations.", "The slab is bare and stoichiometric. A learned potential (PET-OMat) chose its cut."], "caution": "Some of these results are doubtful; see the notes after them.", "values": {"mean_surface_energy_J_per_m2": null, "ionisation_energy_eV": null, "electron_affinity_eV": null}, "structure": {"cell": {"a": 3.591, "c": 26.787}, "sites": [["Ge", "3a", 0, 0, 0], ["Ge", "3a", 0, 0, 0.164], ["Se", "3a", 0, 0, 0.5513], ["S", "3a", 0, 0, 0.3819]], "relaxed_in": "r²SCAN+rVV10", "starting_structure": "a calculated one from the Alexandria database", "slab": {"atoms": 12, "thickness_A": 26.8, "surface_cell": {"a": 3.59, "b": 3.59, "gamma": 120.0}}}, "ground_state": {"method": "r²SCAN+rVV10", "program": "dft", "energy_above_hull_meV_per_atom": 96, "magnetic_order": "none"}, "notes_on_the_results": {"notes": ["As cut, the slab seems to have an electric field inside, from a polar cut or from charge that passes between its sides, and it wasn't relaxed. Another termination of this face needn't have one. Such a field tilts a slab's levels, and makes its energy depend on its thickness. So its figures are unreliable, and none is given as a value.", "The remaining notes are on the crystal's structure and ground state.", "Another structure of this formula, one from the Materials Project in space group Pmc2_1, lies 65 meV per atom below the crystal.", "In r²SCAN+rVV10, a gap as narrow as this crystal's is often half the real one, or less."], "on_the_method": {"known_error": "None applies, since it gives no value."}}, "run_times": {"this_property": ["The learned potential PET-OMat, first guess at the structure, which DFT may not use (4 atoms): 7 s on 4 vCPUs (Intel Xeon).", "The learned potential PET-OMat, screening and relaxations of candidate slabs, 2 runs (at most 128 atoms): 80 s (1 face) and 2.7 min (13 faces) on 16 vCPUs (AMD EPYC).", "r²SCAN+rVV10 single point, 5 runs: from 12 s (4 atoms, 256 k-points) to 47 s (4 atoms, 2,048 k-points) on 4 vCPUs (AMD EPYC), summing to 2.0 min.", "r²SCAN+rVV10 single point, 7 runs: from 9 s (12 atoms, 256 k-points, cell with vacuum) to 1.9 min (40 atoms, 64 k-points, cell with vacuum) on 16 vCPUs (AMD EPYC), summing to 5.7 min.", "r²SCAN+rVV10 single point with band energies, 2 runs (4 atoms, bands at 1 k-point): 8 s (169 k-points) and 9 s (256 k-points) on 4 vCPUs (AMD EPYC).", "HSE06 single point with band energies (4 atoms, 169 k-points, bands at 3 k-points): 19 s on 16 vCPUs (AMD EPYC).", "Together these used 2.8 vCPU-hours.", "These runs were for 4 cuts of its faces together."]}}